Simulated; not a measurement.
{"formula": "C20H18Cr", "space_group": "P2_1/c", "property": "refractive index and optical absorption", "method": {"name": "r²SCAN+rVV10 by independent particles, moved to HSE06's gap, without excitons, local fields, phonons or spin–orbit coupling", "program": "dft", "known_error": "We have no test on magnets, and in our tests on 54 other crystals with direct gaps over 1.2 eV, it missed the refractive index measured below the gap by 3% on average."}, "notes": ["In a magnet one shift for all transitions is crude, and those within an ion's own shell, which colour many such crystals, are missing.", "HSE06 can open a false gap in a magnetic chalcogenide, pnictide or intermetallic compound of V, Cr, Fe, Co or Ni that is really a metal, or make a real gap far too wide: in one of our tests three times the measured one.", "The onsets share the error of HSE06's gap. In our tests on 44 magnetic insulators of 3d metals, HSE06 missed the measured gap, mostly an edge of absorption, by 0.7 eV on average, and was usually too wide.", "Coordinates of k are in the reciprocal axes of the conventional cell.", "The remaining notes are on the crystal's structure and ground state.", "Without a U, the gap in r²SCAN+rVV10 of a compound with moments on an open d shell can be several times too narrow.", "r²SCAN+rVV10 can choose the wrong magnetic order, or give one to a crystal that really has none."], "values": {"refractive_index_at_long_wavelengths": 1.88, "electronic_permittivity": 3.52, "refractive_index_at_589_nm": 2.0, "refractive_index_at_589_nm_by_polarisation": {"at 36° from c": 1.82, "along b": 1.86, "at 45° from a": 2.29}, "birefringence_at_long_wavelengths": 0.317, "birefringence_at_589_nm": 0.47, "abbe_number": null, "onset_of_direct_absorption_at_1_per_μm_eV": 2.3, "onset_above_band_gap_eV": 0.02, "onset_of_direct_absorption_at_10_per_μm_eV": 2.95, "direct_absorption_at_589_nm_per_μm": 0, "efficiency_of_an_ideal_solar_cell_0.5_μm_thick_by_direct_absorption_percent": 6.1}, "structure": {"cell": {"a": 8.591, "b": 7.642, "c": 11.533, "beta": 99.44}, "sites": [["Cr", "2a", 0, 0, 0], ["C", "4e", 0.0438, 0.2139, 0.4907], ["C", "4e", 0.0527, 0.6445, 0.6844], ["C", "4e", 0.095, 0.7371, 0.097], ["C", "4e", 0.1112, 0.0989, 0.8506], ["C", "4e", 0.1683, 0.5886, 0.7776], ["C", "4e", 0.1714, 0.1956, 0.9534], ["C", "4e", 0.2508, 0.675, 0.1073], ["C", "4e", 0.3202, 0.6537, 0.7859], ["C", "4e", 0.3371, 0.1944, 0.0174], ["C", "4e", 0.3612, 0.7287, 0.2022], ["H", "4e", 0.0534, 0.1329, 0.5683], ["H", "4e", 0.1386, 0.4954, 0.8413], ["H", "4e", 0.179, 0.0128, 0.8033], ["H", "4e", 0.2833, 0.5865, 0.0418], ["H", "4e", 0.3421, 0.2453, 0.1063], ["H", "4e", 0.3872, 0.0627, 0.0237], ["H", "4e", 0.4096, 0.6135, 0.8585], ["H", "4e", 0.4133, 0.2246, 0.472], ["H", "4e", 0.4809, 0.6787, 0.2126]], "relaxed_in": "r²SCAN+rVV10", "starting_structure": "a measured one from the Crystallography Open Database"}, "ground_state": {"method": "r²SCAN+rVV10", "program": "dft", "energy_above_hull_meV_per_atom": 157, "magnetic_order": "antiferromagnetic"}, "notes_on_the_results": {"notes": ["Every transition is moved up by 1.14 eV, which makes the least direct gap 2.29 eV, as in HSE06. That is also its band gap, to within 0.02 eV.", "The transition across r²SCAN+rVV10's least direct gap, at the zone-boundary point k = (0, 0, 0.5), is forbidden or nearly so: its Kane energy 2|p|²/m is under 0.01 eV. The first transition at that point whose mean Kane energy is 1 eV or more lies 1.96 eV higher.", "Some polarisation reaches 1 per μm at 2.29 eV, and each has done so by 3.83 eV. But they don't all reach it at once until 4.10 eV.", "Up to 9 eV, the mean ε₂, smoothed by 0.1 eV, has 6 peaks, of which the lowest in energy and the most prominent are 4.5 at 3.1 eV, 3.4 at 4.8 eV, 4.9 at 6.3 eV and 3.1 at 6.9 eV.", "The mean index rises by 0.1443 from 656 to 486 nm, for an Abbe number of 6.9, which doesn't count, since the crystal absorbs at or near those wavelengths.", "Sunlight (AM1.5G) offers 9.3 mA/cm² above the band gap of 2.28 eV, of which a film 500 nm thick on a mirror, with no reflection at its front, absorbs 3.4. With only the radiative loss of a perfect absorber with that gap, a film's efficiency would be 6.1%.", "The remaining notes are on the crystal's structure and ground state.", "Its volume ends 5% smaller than in the measured structure from which it began. The calculation leaves out thermal and zero-point expansion."]}, "run_times": {"this_property": ["HSE06 single point with band energies, 2 runs (78 atoms, 12 k-points, bands at 6 k-points, spin-polarised): 82 s to 2.2 min each on 32 vCPUs (Intel Xeon).", "PBEsol+U single point, 2 runs (78 atoms, 6 k-points, spin-polarised): 6 to 13 s each on 16 vCPUs.", "PBEsol+U search for the lowest filling of the orbitals (78 atoms, 6 k-points, spin-polarised, light settings): 15 s on 16 vCPUs (Intel Xeon).", "r²SCAN+rVV10 single point with independent-particle optics (78 atoms, 60 k-points, 30-point k-mesh for the optics, 306 bands, k·p interpolation between the k-points, spin-polarised): 2.8 min on 16 vCPUs (Intel Xeon).", "r²SCAN+rVV10 single point with independent-particle optics (78 atoms, 60 k-points, 1 k-point for the optics, 103 empty bands, spin-polarised): 4.5 min on 16 vCPUs (Intel Xeon).", "Together these used 4.0 vCPU-hours."]}}